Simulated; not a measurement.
{"material": "amorphous Zr₁O₁.₂₂N₀.₅₂ on Si₃Ge", "family": "amorphous insulators on silicon, germanium and other cubic channels", "design": {"channel": "Si3Ge", "host": "Zr", "guest": null, "share": 0.2, "nitrogen": 0.3}, "what": "one periodic stack of amorphous Zr₁O₁.₂₂N₀.₅₂ and Si₃Ge(001), with two interfaces", "formula": "Zr42Ge24N26O61Si64", "method": "A stack is periodic, with two abrupt interfaces on Si₃Ge(001), and has no native oxide, interlayer, hydrogen or fixed charge. The insulator has just enough extra anions to take the electrons of the faces' cut bonds. The channel is an unstrained, ordered cell of eight atoms, and not a random alloy. The insulator was melted and quenched between the faces by the learned potential PET-MAD, with every mass set to 25 u, under restraints that keep the channel whole, its back bonds free of anions, the anions apart and the film unpolarised. Then r²SCAN relaxed it for up to about eight steps at one k-point, with the channel's inner planes held, and lined up the two sides by the potentials at their atoms. The insulator's edges are medians over 6 cells of the glass alone, which PET-MAD quenched and r²SCAN relaxed. They are from PBE0 with 1/ε∞ of exact exchange, in one snapshot of PET-MAD's zero-point and 300 K vibrations. The channel's edges are HSE06's at r²SCAN's lattice, with the valence edge raised as spin–orbit coupling raises r²SCAN's. The code is our DFT code, but for the channel's lattice and spin–orbit shift and the glass's ε∞, which are VASP's.", "check_against_measurements": {"summary": "This method failed its check, against internal photoemission from one group on 12 channels and photoemission from seven groups on silicon. Between channels, a change in the insulator's conduction edge over the channel's valence edge was 0.68 eV off (root mean square), where 0.5 was allowed and predicting no change gives 0.70. A change of insulator was 0.69 eV off for electrons, against 0.64, and 0.87 for holes, against 0.92. Without silica, both were about twice as far off as predicting no change. Against internal photoemission, the conduction edges of insulators other than silica lay 0.5 eV too low on silicon, on average, and 0.5 eV too high on germanium. Barriers for holes were 0.7 eV too high on average, and Al₂O₃'s and HfO₂'s on silicon 0.9 to 2.3 eV too high. Nine of the alloy channels weren't compared, SiGe among them. The channel's gap, which the barrier for electrons subtracts, is unchecked, as are the density, the permittivity and the bonds.", "properties": {}}, "caveats": ["The potential feels no long-range field, and it sets where the ions near the interface end up, and so the interface's dipole. Melting eight pairs again in r²SCAN moved their mean barriers by up to 0.7 eV, and the standard errors leave that out.", "A stack has a gap if r²SCAN gives it over 0.3 eV at its one k-point. The others are averaged in, and the mean is unsound if they are the majority.", "By our own rule, a cell is partly crystallised if its cations' strongest Bragg peak is over half a perfect crystal's. Glassy ones have 0.15 to 0.4 of it, and some lie between.", "The hybrid's gaps of these glasses can miss those of real films by about 2 eV either way. Silica's is 9.9 eV against a measured 8.9 (Afanas'ev and Stesmans, 2000)."], "against_photoemission": "This very pair wasn't compared. In the check's ZrO₂ on Si, the insulator's conduction edge over the channel's valence edge is 0.57 eV below the median of 3 series of measurements (whose values span 1.0 eV), and the barrier for holes is 0.30 eV above the median of 3 series of measurements (whose values span 0.6 eV). Nitrogen moves the valence edge, and this design may miss by another amount.", "this_stack": {"electron_barrier_ev": null, "hole_barrier_ev": null, "r2scan_gap_at_one_k_point_ev": 0.998}, "mean_of_all_stacks": {"electron_barrier_ev": null, "hole_barrier_ev": null, "percent_with_a_gap": 80.0}, "partly_crystallised": false, "strongest_bragg_peak_of_the_cations": 0.285, "mean_atom_of_the_channel_faces": {"bonds_to_insulator_anions": 2.0, "bonds_to_insulator_cations": 0.0, "bonds_along_the_face": 0.0, "share_with_under_four_bonds": 0.0}, "largest_force_left_ev_angstrom": 0.07, "quench_ps": 13.8, "structure_from_learned_potential": {"lattice_angstrom": [[10.99, 0.0, 0.0], [0.0, 10.99, 0.0], [0.0, 0.0, 30.044]], "sites_fractional": [["Si", 0.0057, 0.0123, 0.446], ["Si", 0.2194, 0.1872, 0.4646], ["Si", 0.0133, 0.5203, 0.4561], ["Si", 0.2164, 0.7247, 0.464], ["Si", 0.5218, 0.0172, 0.4625], ["Si", 0.7417, 0.2134, 0.4603], ["Si", 0.5005, 0.5174, 0.4748], ["Si", 0.7864, 0.8273, 0.4609], ["Ge", 0.1282, 0.3626, 0.4189], ["Si", 0.373, 0.1157, 0.4157], ["Ge", 0.1255, 0.8635, 0.411], ["Si", 0.3767, 0.6279, 0.4209], ["Ge", 0.6153, 0.3732, 0.4241], ["Si", 0.8762, 0.1349, 0.4053], ["Ge", 0.6232, 0.88, 0.4128], ["Si", 0.8742, 0.6444, 0.4166], ["Si", 0.0054, 0.2577, 0.3648], ["Ge", 0.2525, 0.9959, 0.3661], ["Si", 0.9962, 0.7488, 0.3648], ["Ge", 0.2544, 0.4987, 0.3706], ["Si", 0.4975, 0.2497, 0.3702], ["Ge", 0.7495, 0.002, 0.3635], ["Si", 0.4969, 0.7462, 0.3691], ["Ge", 0.7446, 0.502, 0.3722], ["Si", 0.1236, 0.1264, 0.3201], ["Si", 0.3764, 0.3736, 0.3201], ["Si", 0.1236, 0.6264, 0.3201], ["Si", 0.3764, 0.8736, 0.3201], ["Si", 0.6236, 0.1264, 0.3201], ["Si", 0.8764, 0.3736, 0.3201], ["Si", 0.6236, 0.6264, 0.3201], ["Si", 0.8764, 0.8736, 0.3201], ["Si", 0.9986, 0.0014, 0.2754], ["Si", 0.2514, 0.2486, 0.2754], ["Si", 0.9986, 0.5014, 0.2754], ["Si", 0.2514, 0.7486, 0.2754], ["Si", 0.4986, 0.0014, 0.2754], ["Si", 0.7514, 0.2486, 0.2754], ["Si", 0.4986, 0.5014, 0.2754], ["Si", 0.7514, 0.7486, 0.2754], ["Ge", 0.1236, 0.3736, 0.2296], ["Si", 0.3764, 0.1264, 0.2296], ["Ge", 0.1236, 0.8736, 0.2296], ["Si", 0.3764, 0.6264, 0.2296], ["Ge", 0.6236, 0.3736, 0.2296], ["Si", 0.8764, 0.1264, 0.2296], ["Ge", 0.6236, 0.8736, 0.2296], ["Si", 0.8764, 0.6264, 0.2296], ["Si", 0.9986, 0.2486, 0.1829], ["Ge", 0.2514, 0.0014, 0.1829], ["Si", 0.9986, 0.7486, 0.1829], ["Ge", 0.2514, 0.5014, 0.1829], ["Si", 0.4986, 0.2486, 0.1829], ["Ge", 0.7514, 0.0014, 0.1829], ["Si", 0.4986, 0.7486, 0.1829], ["Ge", 0.7514, 0.5014, 0.1829], ["Si", 0.1236, 0.1264, 0.1372], ["Si", 0.3764, 0.3736, 0.1372], ["Si", 0.1236, 0.6264, 0.1372], ["Si", 0.3764, 0.8736, 0.1372], ["Si", 0.6236, 0.1264, 0.1372], ["Si", 0.8764, 0.3736, 0.1372], ["Si", 0.6236, 0.6264, 0.1372], ["Si", 0.8764, 0.8736, 0.1372], ["Si", 0.0001, 0.997, 0.0929], ["Si", 0.2559, 0.2468, 0.0923], ["Si", 0.0024, 0.4959, 0.0924], ["Si", 0.2533, 0.7487, 0.0915], ["Si", 0.4989, 0.9991, 0.0913], ["Si", 0.7531, 0.2488, 0.0924], ["Si", 0.4997, 0.4977, 0.0917], ["Si", 0.7533, 0.7498, 0.0922], ["Ge", 0.1288, 0.3672, 0.0469], ["Si", 0.3797, 0.127, 0.0445], ["Ge", 0.1175, 0.8658, 0.0456], ["Si", 0.3804, 0.6258, 0.0461], ["Ge", 0.6245, 0.3683, 0.0453], ["Si", 0.882, 0.1259, 0.0486], ["Ge", 0.6212, 0.8683, 0.0458], ["Si", 0.8838, 0.6267, 0.0484], ["Si", 0.0155, 0.2326, 0.0019], ["Ge", 0.2214, 0.0218, 0.0019], ["Si", 0.0253, 0.714, 0.9988], ["Ge", 0.2438, 0.5066, 0.9998], ["Si", 0.5253, 0.2241, 0.998], ["Ge", 0.7459, 0.0097, 0.0025], ["Si", 0.5139, 0.7309, 0.9986], ["Ge", 0.7356, 0.5245, 0.0043], ["O", 0.6472, 0.7022, 0.7063], ["O", 0.9954, 0.9828, 0.8712], ["N", 0.371, 0.3785, 0.696], ["O", 0.2739, 0.214, 0.8803], ["Zr", 0.6769, 0.0565, 0.6476], ["O", 0.1244, 0.3541, 0.6552], ["O", 0.7339, 0.2824, 0.8977], ["N", 0.9475, 0.1564, 0.5825], ["N", 0.3939, 0.8607, 0.7255], ["O", 0.4012, 0.577, 0.7526], ["O", 0.8611, 0.2959, 0.829], ["Zr", 0.4667, 0.7033, 0.7062], ["Zr", 0.0164, 0.748, 0.7029], ["O", 0.6609, 0.2786, 0.7724], ["Zr", 0.2821, 0.369, 0.55], ["N", 0.7589, 0.9456, 0.5986], ["Zr", 0.2114, 0.5222, 0.757], ["Zr", 0.7459, 0.8471, 0.7413], ["O", 0.3304, 0.0884, 0.6861], ["Zr", 0.6647, 0.6035, 0.9129], ["O", 0.5515, 0.1943, 0.697], ["Zr", 0.7319, 0.2732, 0.7083], ["N", 0.294, 0.4868, 0.844], ["O", 0.416, 0.2246, 0.773], ["Zr", 0.1444, 0.092, 0.8985], ["O", 0.2971, 0.4441, 0.9495], ["O", 0.2399, 0.6954, 0.7991], ["O", 0.1234, 0.6085, 0.4748], ["O", 0.4955, 0.9833, 0.5155], ["N", 0.7018, 0.6778, 0.5878], ["N", 0.2579, 0.0149, 0.5903], ["O", 0.7352, 0.0371, 0.863], ["O", 0.8796, 0.8758, 0.6867], ["O", 0.99, 0.1656, 0.7766], ["O", 0.6299, 0.1214, 0.981], ["O", 0.2267, 0.7866, 0.5122], ["N", 0.0957, 0.096, 0.4818], ["Zr", 0.1264, 0.6093, 0.8577], ["Zr", 0.9682, 0.0357, 0.7246], ["O", 0.4852, 0.2654, 0.9483], ["N", 0.0996, 0.8914, 0.7346], ["Zr", 0.4021, 0.613, 0.5918], ["O", 0.1098, 0.1347, 0.9761], ["O", 0.1302, 0.5882, 0.7034], ["Zr", 0.8849, 0.8559, 0.9051], ["N", 0.6217, 0.6323, 0.9813], ["O", 0.6258, 0.9678, 0.7054], ["O", 0.9416, 0.3099, 0.9662], ["Zr", 0.6145, 0.8864, 0.8443], ["Zr", 0.678, 0.3631, 0.8331], ["O", 0.9317, 0.474, 0.4984], ["O", 0.6324, 0.1155, 0.4695], ["O", 0.4583, 0.7775, 0.8555], ["O", 0.1282, 0.6161, 0.9857], ["Zr", 0.4973, 0.331, 0.6446], ["Zr", 0.4667, 0.0558, 0.7363], ["Zr", 0.4943, 0.3767, 0.7495], ["Zr", 0.8575, 0.0156, 0.5458], ["Zr", 0.9662, 0.3621, 0.7745], ["Zr", 0.7411, 0.4771, 0.6162], ["Zr", 0.3446, 0.855, 0.9038], ["N", 0.0632, 0.7474, 0.6334], ["O", 0.0362, 0.4849, 0.8915], ["O", 0.0597, 0.5206, 0.7966], ["Zr", 0.0683, 0.5293, 0.6325], ["N", 0.8676, 0.6053, 0.6593], ["N", 0.7305, 0.8221, 0.5136], ["O", 0.0042, 0.2069, 0.8848], ["Zr", 0.3932, 0.115, 0.8342], ["O", 0.6304, 0.4455, 0.7057], ["N", 0.2935, 0.1964, 0.5155], ["O", 0.7523, 0.4458, 0.5517], ["N", 0.9286, 0.4096, 0.6091], ["Zr", 0.6085, 0.1535, 0.905], ["Zr", 0.1039, 0.762, 0.5653], ["Zr", 0.8596, 0.7601, 0.6177], ["O", 0.4434, 0.799, 0.9581], ["O", 0.6172, 0.5923, 0.4918], ["Zr", 0.348, 0.9394, 0.6443], ["O", 0.2452, 0.9788, 0.9451], ["Zr", 0.786, 0.5599, 0.7195], ["O", 0.5527, 0.4803, 0.8039], ["O", 0.4123, 0.4788, 0.5184], ["N", 0.8314, 0.1255, 0.6846], ["O", 0.7906, 0.4948, 0.9487], ["Zr", 0.3764, 0.38, 0.8941], ["O", 0.5317, 0.0105, 0.7994], ["N", 0.7284, 0.7654, 0.8868], ["O", 0.2549, 0.9798, 0.8591], ["O", 0.9677, 0.7708, 0.9542], ["O", 0.3017, 0.0415, 0.7787], ["N", 0.5168, 0.2571, 0.8597], ["Zr", 0.7787, 0.6244, 0.5262], ["O", 0.2284, 0.7233, 0.8951], ["Zr", 0.2296, 0.2562, 0.6977], ["N", 0.9416, 0.687, 0.5589], ["Zr", 0.1217, 0.1073, 0.5522], ["O", 0.5311, 0.5007, 0.6198], ["Zr", 0.6089, 0.8408, 0.5637], ["O", 0.8936, 0.9377, 0.4746], ["N", 0.8779, 0.7041, 0.7519], ["Zr", 0.9157, 0.3352, 0.5462], ["O", 0.1049, 0.3096, 0.5477], ["O", 0.0767, 0.1409, 0.6849], ["N", 0.6733, 0.769, 0.7976], ["O", 0.8132, 0.2, 0.5094], ["O", 0.0207, 0.9371, 0.5545], ["Zr", 0.8217, 0.6587, 0.8194], ["Zr", 0.8937, 0.1046, 0.8327], ["O", 0.3914, 0.7333, 0.6459], ["Zr", 0.425, 0.6039, 0.8272], ["N", 0.6908, 0.2901, 0.6354], ["Zr", 0.2485, 0.8712, 0.7707], ["N", 0.5034, 0.996, 0.6153], ["O", 0.8084, 0.4909, 0.7849], ["O", 0.8421, 0.9842, 0.7767], ["O", 0.9682, 0.723, 0.8547], ["N", 0.3858, 0.273, 0.5943], ["O", 0.4881, 0.0101, 0.8872], ["N", 0.8901, 0.3757, 0.7129], ["N", 0.2219, 0.5508, 0.5883], ["O", 0.8081, 0.9707, 0.9509], ["Zr", 0.9553, 0.2466, 0.6466], ["O", 0.1552, 0.3446, 0.7517], ["Zr", 0.9042, 0.3693, 0.9045], ["Zr", 0.4056, 0.0996, 0.5627], ["O", 0.7691, 0.5106, 0.8659], ["O", 0.4509, 0.7512, 0.5579], ["O", 0.5084, 0.5293, 0.8882]]}, "structure_after_r2scan": {"lattice_angstrom": [[10.99, 0.0, 0.0], [0.0, 10.99, 0.0], [0.0, 0.0, 30.044]], "sites_fractional": [["Si", 0.005, 0.0121, 0.4444], ["Si", 0.2181, 0.1897, 0.4624], ["Si", 0.0125, 0.5221, 0.4539], ["Si", 0.2175, 0.7257, 0.4619], ["Si", 0.5232, 0.0188, 0.4596], ["Si", 0.7435, 0.2141, 0.4575], ["Si", 0.5022, 0.5166, 0.4709], ["Si", 0.7868, 0.827, 0.4591], ["Ge", 0.1269, 0.3641, 0.418], ["Si", 0.3726, 0.1175, 0.4144], ["Ge", 0.1249, 0.8638, 0.4102], ["Si", 0.3781, 0.6297, 0.4197], ["Ge", 0.6167, 0.3729, 0.4228], ["Si", 0.8775, 0.1349, 0.4036], ["Ge", 0.624, 0.8785, 0.4114], ["Si", 0.875, 0.6454, 0.4149], ["Si", 0.0061, 0.2581, 0.3638], ["Ge", 0.2523, 0.9965, 0.3653], ["Si", 0.9972, 0.7492, 0.3637], ["Ge", 0.2545, 0.5001, 0.3697], ["Si", 0.4985, 0.2494, 0.369], ["Ge", 0.7495, 0.0024, 0.3628], ["Si", 0.4973, 0.7463, 0.3677], ["Ge", 0.7458, 0.5027, 0.3712], ["Si", 0.1236, 0.1264, 0.3201], ["Si", 0.3764, 0.3736, 0.3201], ["Si", 0.1236, 0.6264, 0.3201], ["Si", 0.3764, 0.8736, 0.3201], ["Si", 0.6236, 0.1264, 0.3201], ["Si", 0.8764, 0.3736, 0.3201], ["Si", 0.6236, 0.6264, 0.3201], ["Si", 0.8764, 0.8736, 0.3201], ["Si", 0.9986, 0.0014, 0.2754], ["Si", 0.2514, 0.2486, 0.2754], ["Si", 0.9986, 0.5014, 0.2754], ["Si", 0.2514, 0.7486, 0.2754], ["Si", 0.4986, 0.0014, 0.2754], ["Si", 0.7514, 0.2486, 0.2754], ["Si", 0.4986, 0.5014, 0.2754], ["Si", 0.7514, 0.7486, 0.2754], ["Ge", 0.1236, 0.3736, 0.2296], ["Si", 0.3764, 0.1264, 0.2296], ["Ge", 0.1236, 0.8736, 0.2296], ["Si", 0.3764, 0.6264, 0.2296], ["Ge", 0.6236, 0.3736, 0.2296], ["Si", 0.8764, 0.1264, 0.2296], ["Ge", 0.6236, 0.8736, 0.2296], ["Si", 0.8764, 0.6264, 0.2296], ["Si", 0.9986, 0.2486, 0.1829], ["Ge", 0.2514, 0.0014, 0.1829], ["Si", 0.9986, 0.7486, 0.1829], ["Ge", 0.2514, 0.5014, 0.1829], ["Si", 0.4986, 0.2486, 0.1829], ["Ge", 0.7514, 0.0014, 0.1829], ["Si", 0.4986, 0.7486, 0.1829], ["Ge", 0.7514, 0.5014, 0.1829], ["Si", 0.1236, 0.1264, 0.1372], ["Si", 0.3764, 0.3736, 0.1372], ["Si", 0.1236, 0.6264, 0.1372], ["Si", 0.3764, 0.8736, 0.1372], ["Si", 0.6236, 0.1264, 0.1372], ["Si", 0.8764, 0.3736, 0.1372], ["Si", 0.6236, 0.6264, 0.1372], ["Si", 0.8764, 0.8736, 0.1372], ["Si", 0.9986, 0.9975, 0.0923], ["Si", 0.2538, 0.2489, 0.092], ["Si", 0.0009, 0.4971, 0.0922], ["Si", 0.2521, 0.7497, 0.0911], ["Si", 0.4981, 0.9999, 0.091], ["Si", 0.7514, 0.2499, 0.092], ["Si", 0.4987, 0.4985, 0.0911], ["Si", 0.7517, 0.7513, 0.0916], ["Ge", 0.1261, 0.369, 0.0458], ["Si", 0.3774, 0.1286, 0.0438], ["Ge", 0.1164, 0.8674, 0.0442], ["Si", 0.3781, 0.6265, 0.0452], ["Ge", 0.6232, 0.3694, 0.0438], ["Si", 0.8791, 0.1262, 0.0477], ["Ge", 0.6192, 0.8702, 0.0443], ["Si", 0.8813, 0.6267, 0.0476], ["Si", 0.0122, 0.2331, 0.0012], ["Ge", 0.2201, 0.0238, 0.0007], ["Si", 0.0226, 0.715, 0.9981], ["Ge", 0.2405, 0.5092, 0.9989], ["Si", 0.5211, 0.2258, 0.9967], ["Ge", 0.7428, 0.0125, 0.0011], ["Si", 0.5114, 0.7316, 0.9975], ["Ge", 0.7336, 0.5257, 0.0028], ["O", 0.6422, 0.7016, 0.7053], ["O", 0.9905, 0.984, 0.8702], ["N", 0.3701, 0.3754, 0.6926], ["O", 0.2684, 0.2162, 0.8781], ["Zr", 0.6742, 0.0511, 0.6473], ["O", 0.1254, 0.3529, 0.6536], ["O", 0.7279, 0.2837, 0.8953], ["N", 0.9478, 0.1597, 0.5804], ["N", 0.3871, 0.8608, 0.7257], ["O", 0.3945, 0.5757, 0.7507], ["O", 0.8548, 0.2961, 0.827], ["Zr", 0.4617, 0.7049, 0.7056], ["Zr", 0.0121, 0.7505, 0.7017], ["O", 0.6522, 0.282, 0.7704], ["Zr", 0.2846, 0.3704, 0.5472], ["N", 0.7575, 0.945, 0.5961], ["Zr", 0.204, 0.5269, 0.7574], ["Zr", 0.7427, 0.8474, 0.7403], ["O", 0.3285, 0.0879, 0.6837], ["Zr", 0.6583, 0.606, 0.9119], ["O", 0.5538, 0.1854, 0.6928], ["Zr", 0.729, 0.2723, 0.7069], ["N", 0.2873, 0.4866, 0.8418], ["O", 0.4112, 0.2255, 0.7691], ["Zr", 0.1401, 0.0948, 0.8975], ["O", 0.2893, 0.4481, 0.9473], ["O", 0.2352, 0.6963, 0.7978], ["O", 0.1247, 0.6088, 0.4713], ["O", 0.4972, 0.9854, 0.5125], ["N", 0.7013, 0.679, 0.5862], ["N", 0.2599, 0.018, 0.5876], ["O", 0.7294, 0.0404, 0.8606], ["O", 0.8754, 0.8763, 0.6844], ["O", 0.9847, 0.1675, 0.7751], ["O", 0.6249, 0.1233, 0.9787], ["O", 0.2252, 0.7875, 0.5103], ["N", 0.0963, 0.0971, 0.4788], ["Zr", 0.1208, 0.6101, 0.8577], ["Zr", 0.9643, 0.0379, 0.7234], ["O", 0.4787, 0.2673, 0.9469], ["N", 0.094, 0.8927, 0.7337], ["Zr", 0.3994, 0.6161, 0.5915], ["O", 0.1072, 0.1364, 0.9745], ["O", 0.1254, 0.59, 0.7023], ["Zr", 0.8823, 0.8567, 0.9044], ["N", 0.6193, 0.6329, 0.9796], ["O", 0.6199, 0.9605, 0.703], ["O", 0.9383, 0.3089, 0.9649], ["Zr", 0.6109, 0.8879, 0.8435], ["Zr", 0.6721, 0.365, 0.8315], ["O", 0.9313, 0.4762, 0.4962], ["O", 0.6342, 0.1165, 0.4654], ["O", 0.4546, 0.7802, 0.8534], ["O", 0.1255, 0.6183, 0.9834], ["Zr", 0.4981, 0.3313, 0.6425], ["Zr", 0.4623, 0.0554, 0.7347], ["Zr", 0.4897, 0.381, 0.748], ["Zr", 0.86, 0.0173, 0.5452], ["Zr", 0.961, 0.3641, 0.7737], ["Zr", 0.7414, 0.4783, 0.6151], ["Zr", 0.3424, 0.8574, 0.9026], ["N", 0.0604, 0.7488, 0.6316], ["O", 0.0275, 0.4853, 0.8894], ["O", 0.0524, 0.5259, 0.7959], ["Zr", 0.067, 0.5283, 0.6332], ["N", 0.867, 0.6047, 0.6579], ["N", 0.7253, 0.8189, 0.5103], ["O", 0.9998, 0.2084, 0.8828], ["Zr", 0.3879, 0.1167, 0.8321], ["O", 0.6253, 0.4445, 0.7041], ["N", 0.2941, 0.1984, 0.5129], ["O", 0.7535, 0.4457, 0.5506], ["N", 0.9299, 0.4105, 0.6078], ["Zr", 0.6025, 0.1555, 0.9039], ["Zr", 0.1056, 0.7525, 0.564], ["Zr", 0.8584, 0.762, 0.616], ["O", 0.4433, 0.7969, 0.9555], ["O", 0.6209, 0.5895, 0.4872], ["Zr", 0.3462, 0.9419, 0.6416], ["O", 0.2447, 0.9818, 0.9436], ["Zr", 0.7814, 0.5607, 0.7181], ["O", 0.5466, 0.4838, 0.8025], ["O", 0.412, 0.4763, 0.5133], ["N", 0.8289, 0.1263, 0.6821], ["O", 0.7855, 0.4953, 0.9466], ["Zr", 0.3704, 0.3805, 0.8934], ["O", 0.5254, 0.0114, 0.7976], ["N", 0.7257, 0.7667, 0.8847], ["O", 0.2503, 0.9815, 0.8571], ["O", 0.964, 0.7703, 0.9532], ["O", 0.2945, 0.0465, 0.7763], ["N", 0.5108, 0.2584, 0.8574], ["Zr", 0.777, 0.6241, 0.525], ["O", 0.2267, 0.7258, 0.8927], ["Zr", 0.2287, 0.2561, 0.6982], ["N", 0.9385, 0.6928, 0.5553], ["Zr", 0.1233, 0.1083, 0.5499], ["O", 0.5281, 0.5024, 0.6177], ["Zr", 0.6075, 0.8422, 0.5612], ["O", 0.891, 0.9388, 0.4722], ["N", 0.8732, 0.7049, 0.7502], ["Zr", 0.9179, 0.3378, 0.5446], ["O", 0.1061, 0.312, 0.5446], ["O", 0.0747, 0.1413, 0.684], ["N", 0.6706, 0.7713, 0.7963], ["O", 0.8148, 0.2035, 0.5063], ["O", 0.0233, 0.9413, 0.5521], ["Zr", 0.8176, 0.6601, 0.8186], ["Zr", 0.8893, 0.1059, 0.8317], ["O", 0.3889, 0.7371, 0.6445], ["Zr", 0.4181, 0.6054, 0.8267], ["N", 0.6924, 0.2962, 0.6345], ["Zr", 0.2416, 0.8755, 0.7713], ["N", 0.5033, 0.9958, 0.6117], ["O", 0.8033, 0.4922, 0.7832], ["O", 0.8379, 0.986, 0.7748], ["O", 0.9642, 0.7249, 0.8533], ["N", 0.3923, 0.2763, 0.5901], ["O", 0.484, 0.0118, 0.8853], ["N", 0.8864, 0.3766, 0.7112], ["N", 0.2156, 0.5595, 0.5856], ["O", 0.8021, 0.9722, 0.9488], ["Zr", 0.955, 0.2476, 0.6453], ["O", 0.1502, 0.35, 0.7505], ["Zr", 0.8977, 0.3693, 0.9041], ["Zr", 0.4081, 0.1016, 0.5601], ["O", 0.7606, 0.5136, 0.864], ["O", 0.4519, 0.7484, 0.5555], ["O", 0.5014, 0.53, 0.8868]]}, "definitions": "The barrier for holes is the channel's valence edge less the insulator's, and that for electrons is the insulator's conduction edge less the channel's. By our own rule, the glass's valence edge passes over one filled level for every 20 anions, which in oxides usually puts it 0.2 to 0.7 eV under the highest, and with nitrogen can put it further. Its conduction edge passes over up to as many empty levels that are spread over fewer than ten atoms.", "notes_on_the_results": {"why_null": "On silicon, melts by this potential put the conduction edges of Al₂O₃, AlN and ZrO₂ 0.9 to 1.7 eV below those from internal photoemission. Si₃Ge wasn't compared, but its faces are mostly silicon, so its barriers are left null too where the cations are mostly Al or mostly Zr."}, "run_times": ["r²SCAN and HSE06 on the channel's crystal in our DFT code (8 atoms): 120 s on 16 vCPUs (Intel Xeon).", "melt, quench and vibrations of the glass with PET-MAD, 6 runs (104 atoms): 971 to 1,063 s each on 4 vCPUs (Intel Xeon).", "r²SCAN relaxation of the glass in our DFT code, 6 runs (104 atoms): 170 to 737 s each on 16 vCPUs (AMD EPYC, Intel Xeon).", "levels of the glass in our DFT code, once with HSE06 and twice with dielectric-dependent PBE0, 6 runs (104 atoms): 196 to 288 s each on 16 vCPUs (AMD EPYC).", "melt and quench of the insulator on the channel with PET-MAD, 10 runs (217 atoms): 810 to 1,331 s each on 16 vCPUs (AMD EPYC, Intel Xeon).", "r²SCAN relaxation of the stack in our DFT code, 10 runs (217 atoms): 158 to 389 s each on 16 vCPUs (AMD EPYC, Intel Xeon)."]}